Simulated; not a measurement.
{"formula": "Li4Sr3Sb4", "space_group": "Immm", "property": "relaxed structure and formation energy", "method": {"name": "r²SCAN+rVV10", "program": "dft", "known_error": "On compounds with a large volume per atom in our tests, it missed measured formation enthalpies by 0.06 eV per atom and volumes by 1.7% on average. Its competing phases and elements may have used one too. Put on one zero, their energies agreed within 0.13 meV per atom in nine of ten, but about one magnetic run in fifty ended in another state."}, "notes": ["A learned potential took the relaxation's first steps, and DFT finished it. No distortion of lower symmetry was looked for, except any that an order of spins or orbitals brings, so the crystal may be unstable against one.", "The values with spin–orbit coupling rest on a further run, with no atom moved. All the others leave it out.", "The hull is built from a list of measured and predicted phases of these elements, in the same method. Most of those were relaxed by a learned potential and then loosely by DFT, which in a few left the potential's cell as it was.", "The states at the Fermi level are averaged over about 0.1 eV.", "A label such as Sr1 counts that element's sites, in the structure's order.", "Our list of phases has no other structure of this formula, so none was compared."], "structure": {"cell": {"a": 4.808, "b": 7.471, "c": 15.8}, "sites": [["Li", "8l", 0, 0.3065, 0.3241], ["Sr", "2a", 0, 0, 0], ["Sr", "4j", 0.5, 0, 0.3694], ["Sb", "4h", 0, 0.1904, 0.5], ["Sb", "4i", 0, 0, 0.2134]], "relaxed_in": "r²SCAN+rVV10", "before_relaxation": {"source": "a measured one from the Crystallography Open Database", "space_group": "Immm", "cell": {"a": 4.88, "b": 7.5, "c": 15.84}, "sites": [["Li", "8l", 0, 0.31, 0.32], ["Sr", "2a", 0, 0, 0], ["Sr", "4j", 0.5, 0, 0.369], ["Sb", "4h", 0, 0.188, 0.5], ["Sb", "4i", 0, 0, 0.212]]}}, "values": {"formation_energy_eV_per_atom": -1.04, "energy_above_hull_meV_per_atom": 0, "cohesive_energy_eV_per_atom": 3.18, "band_gap_eV": 0.0, "states_at_fermi_level_per_eV_per_atom": 0.1, "unenhanced_sommerfeld_coefficient_mJ_per_K2_per_mol_of_atoms": 0.23, "density_g_per_cm3": 4.55, "volume_Å3_per_atom": 25.8, "magnetic_order": "none", "formation_energy_with_spin_orbit_eV_per_atom": -1.041, "band_gap_with_spin_orbit_eV": 0.0, "states_at_fermi_level_with_spin_orbit_per_eV_per_atom": 0.12, "dimensions_of_bonding": 3, "is_polar": false, "nearest_neighbours_Å": {"Sb–Sb": 2.85, "Li–Sb": 2.87, "Sr–Sb": 3.34, "Li–Sr": 3.38}, "neighbours": {"Li": "4 Sb (2 at 2.87, 1 at 2.88 and 1 at 2.91 Å), 1 Li at 2.89 Å and 3 Sr (1 at 3.38 and 2 at 3.40 Å)", "Sr1": "6 Sb (4 at 3.34 and 2 at 3.37 Å) [octahedron]", "Sr2": "6 Li (2 at 3.38 and 4 at 3.40 Å), 6 Sb (2 at 3.44 and 4 at 3.47 Å) and 1 Sr at 4.13 Å [2 more Sb at 3.96 Å]", "Sb1": "1 Sb at 2.85 Å, 2 Li at 2.91 Å and 6 Sr (2 at 3.34 and 4 at 3.47 Å)", "Sb2": "6 Li (4 at 2.87 and 2 at 2.88 Å) and 3 Sr (1 at 3.37 and 2 at 3.44 Å) [2 more Sr at 3.96 Å]"}, "lowest_mixture_of_other_formulas": [{"formula": "LiSrSb", "space_group": "Pnma", "share_of_atoms": 0.545, "formation_energy_eV_per_atom": -1.14, "structure_is_from": "the Materials Project"}, {"formula": "Li4SrSb2", "space_group": "R-3m", "share_of_atoms": 0.318, "formation_energy_eV_per_atom": -0.909, "structure_is_by_analogy": true}, {"formula": "SrSb2", "space_group": "P2_1/m", "share_of_atoms": 0.136, "formation_energy_eV_per_atom": -0.818, "structure_is_from": "the Materials Project"}], "energy_above_that_mixture_meV_per_atom": -17}, "measured": ["Measured at an unlisted temperature: a = 4.880 Å, b = 7.500 Å and c = 15.840 Å (Zeitschrift für Naturforschung B 25, 650, 1970; COD 7222859). The relaxed volume is 2.1% smaller. In the measured cell, the relaxed fractional coordinates put every atom within 0.07 Å of its measured place.", "Measured: density 4.52 g/cm³ (single crystal, measured density).", "Measured: volume 26.35 Å³/atom (diffraction)."], "notes_on_the_results": {"notes": ["The formation energy is relative to bcc Li, fcc Sr (ferromagnetic in r²SCAN+rVV10, unlike the real metal; the moments lower it by about 8 meV per atom) and rhombohedral Sb.", "The relaxed crystal is itself among the listed phases, one from the Materials Project, and the Materials Project or the COD lists a sample in its space group.", "No moments survive from a start with parallel spins.", "It has no gap, as the valence and conduction bands overlap, by at least 0.33 eV.", "With spin–orbit coupling it has no gap, as the valence and conduction bands overlap by at least 0.24 eV. Without it there is none, as they overlap by at least 0.33 eV. The two overlaps come from different k-points, so a change in them needn't all be the coupling's."]}, "run_times": {"relaxation_and_ground_state": ["r²SCAN+rVV10 single point, 2 runs (11 atoms): 12 s (135 k-points, light settings) and 14 s (45 k-points, spin-polarised) on 4 vCPUs (AMD EPYC).", "r²SCAN+rVV10 single point, 2 runs (11 atoms): 7 s (135 k-points, spin-polarised, light settings) and 11 s (320 k-points) on 16 vCPUs (AMD EPYC).", "r²SCAN+rVV10 relaxation (11 atoms, 135 k-points, 6 steps): 13 s on 16 vCPUs (AMD EPYC).", "r²SCAN+rVV10 single point with band energies, 4 runs (11 atoms, 160 k-points): from 7 s (bands at 15 k-points) to 24 s (bands at 479 k-points) on 16 vCPUs (AMD EPYC), summing to 54 s.", "r²SCAN+rVV10 single point with density of states (11 atoms, 72 k-points, 576-point k-mesh for the density of states): 10 s on 16 vCPUs (AMD EPYC).", "r²SCAN+rVV10+SOC single point with density of states (11 atoms, 72 k-points, 576-point k-mesh for the density of states): 27 s on 16 vCPUs (AMD EPYC).", "r²SCAN+rVV10+SOC single point with band energies (11 atoms, 72 k-points, bands at 11 k-points): 13 s on 16 vCPUs (AMD EPYC).", "Together these used 38 vCPU-minutes."]}}